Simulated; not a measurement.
{"formula": "Li3PuTi2S6", "space_group": "C2/m", "property": "electric field gradients and quadrupole couplings", "method": {"name": "r²SCAN", "program": "dft", "known_error": "In our tests on 74 crystals, none a known magnet or with a U, 83 quadrupole couplings lay typically 10% from the measured ones, but small ones can be far off, and in four salts with nearly degenerate d orbitals Fe's Mössbauer splittings were mostly 1.6 to 3 times too large."}, "notes": ["The gradients are for atoms at rest. Vzz is the tensor's principal value of largest size. A coupling is the size of eQVzz/h, for the isotope's tabulated quadrupole moment Q (Stone, IAEA, INDC(NDS)-0833, 2021). A site's number counts its element's sites in the structure's order.", "Spin–orbit coupling is left out, which can move the gradients at and beside Pu. In our tests it moved some heavy elements' by next to nothing, and Bi's in Bi₂Se₃ by over half.", "The gradients are those of the magnetic state, whose order, uneven filling of the orbitals or slight distortion can give a site a gradient or an asymmetry that the structure's symmetry forbids. Where it makes a site's atoms differ, the largest is given. An NQR line leaves out the hyperfine field of that order, which would split it.", "The remaining notes are on the crystal's structure and ground state.", "A partly filled 5f shell has several states in r²SCAN, and a calculation can end in one that is up to 0.1 eV per atom above the lowest, with another gap and another ranking of the magnetic orders.", "r²SCAN puts the filled 5f levels of plutonium too high and the empty ones too low, which can close a gap.", "Without a U, r²SCAN can turn an insulating sulfide or selenide with moments into a metal, as r²SCAN did GaV₄S₈ in our tests, though most such metals had no gap in HSE06 either.", "r²SCAN can give a metal moments that are too large, or that the real one lacks, and can choose the wrong order."], "caution": "Some of these results are doubtful; see the notes after them.", "structure": {"cell": {"a": 6.35, "b": 11.139, "c": 6.468, "beta": 109.37}, "sites": [["Li", "2a", 0, 0, 0], ["Li", "4g", 0, 0.3335, 0], ["Pu", "2d", 0, 0.5, 0.5], ["Ti", "4h", 0, 0.1647, 0.5], ["S", "4i", 0.2229, 0, 0.7441], ["S", "8j", 0.2443, 0.1808, 0.2623]], "relaxed_in": "r²SCAN", "starting_structure": "a calculated one from the Alexandria database"}, "values": {"sites": {"Li1": {"Vzz_1e21_V_per_m2": -0.1, "asymmetry": 0.39, "isotope": "7Li", "quadrupole_coupling_size_MHz": 0.101, "highest_NQR_line_MHz": 0.052}, "Li2": {"Vzz_1e21_V_per_m2": 0.03}, "Pu": {"Vzz_1e21_V_per_m2": null}, "Ti": {"Vzz_1e21_V_per_m2": 4.12, "asymmetry": 0.01, "Vzz_axis": "at 43° to its shortest bond (to S)", "isotope": "49Ti", "quadrupole_coupling_size_MHz": 24.6, "highest_NQR_line_MHz": 5.27}, "S1": {"Vzz_1e21_V_per_m2": -2.9, "asymmetry": 0.25, "isotope": "33S", "quadrupole_coupling_size_MHz": 4.86, "highest_NQR_line_MHz": 2.46}, "S2": {"Vzz_1e21_V_per_m2": -2.09, "asymmetry": 0.34, "isotope": "33S", "quadrupole_coupling_size_MHz": 3.5, "highest_NQR_line_MHz": 1.78}}}, "ground_state": {"method": "r²SCAN", "program": "dft", "energy_above_hull_meV_per_atom": 40, "magnetic_order": "antiferromagnetic", "kind_of_order_is_decided_in_this_method": false}, "notes_on_the_results": {"notes": ["In 10²¹ V/m², Vzz comes out as +21.0 (asymmetry 0.24) at Pu. That isn't given as a value, since the f shell may be partly filled, and this calculation can't be relied on for which of its orbitals are filled.", "At Li1, Li2, S1 and S2, a coarser mesh of k-points may change the gradient by up to a quarter, or by 0.04 × 10²¹ V/m² where it is small.", "At Li2 the asymmetry comes out as 0.40, and 7Li's coupling and highest NQR line as 0.03 and 0.015 MHz. Only Vzz is given as a value, and it shows only that the gradient is near zero, since in a metal so small a one may be mostly the k-mesh's noise.", "The remaining notes are on the crystal's structure and ground state.", "The ground state's moments on plutonium are the spins alone, without the orbital moments that spin–orbit coupling brings. The real moments on plutonium, and their order, may be quite different, or they may vanish.", "The magnetic order is undecided, since the lowest states are too close to rank with confidence.", "Spin–orbit coupling takes the ground state's density of states at the Fermi level from 0.21 to 0.12 per eV per atom."]}, "run_times": {"this_property": ["r²SCAN single point with electric field gradients, 2 runs (24 atoms, spin-polarised): 1.8 min (240 k-points) and 3.9 min (500 k-points) on 16 vCPUs (Intel Xeon)."]}}